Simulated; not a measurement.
{"formula": "Ba2AgN", "space_group": "Cmcm", "property": "Bader charges", "method": {"name": "r²SCAN+rVV10, with Bader's analysis of the density", "program": "our DFT code", "known_error": "In our tests on over 100 crystals, our DFT code's and VASP's mean charges of an element differed by 0.01 e in the median, and by about 0.3 e at most, in perchlorates, where our DFT code's match a calculation with all the electrons."}, "notes": ["A Bader charge is not an oxidation state: in a salt it's usually smaller, and in an alloy it also counts how the atoms share the space.", "Our own script averages the atoms' charges, and gives any maximum of the density on a bond between two like atoms of a non-metal or metalloid to those atoms.", "Electrons between the atoms, as in an electride, count as an atom's unless the density has a maximum there."], "caution": "The crystal's structure or ground state is in some doubt; see the notes after the results.", "structure": {"cell": {"a": 3.851, "b": 20.323, "c": 5.631}, "sites": [["Ba", "4c", 0, 0.1026, 0.25], ["Ba", "4c", 0, 0.2874, 0.25], ["Ag", "4c", 0, 0.4645, 0.25], ["N", "4c", 0, 0.6941, 0.25]], "relaxed_in": "r²SCAN+rVV10", "starting_structure": "a calculated one from the Open Quantum Materials Database"}, "values": {"mean_charges_e": {"Ba": 1.24, "Ag": -0.7, "N": -1.78}, "mean_basin_volumes_Å3": {"Ba": 28.1, "Ag": 34.8, "N": 19.3}}, "ground_state": {"method": "r²SCAN+rVV10", "program": "our DFT code", "energy_above_hull_meV_per_atom": 46, "magnetic_order": "none"}, "notes_on_the_results": {"notes": ["The remaining notes are on the crystal's structure and ground state.", "The ground state's bands, in r²SCAN+rVV10, touch or overlap only slightly, and that functional can close a real gap."]}, "run_times": {"this_property": ["Our DFT code, r²SCAN+rVV10 single point with Bader charges (8 atoms, 450 k-points): 12 s on 16 vCPUs (AMD EPYC)."]}}